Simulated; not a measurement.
{"formula": "K3Pm2AcSe6", "space_group": "C2/m", "property": "relaxed structure and formation energy", "method": {"name": "r²SCAN+rVV10", "program": "our DFT code", "known_error": "On compounds with a large volume per atom in our tests, it missed measured formation enthalpies by 0.06 eV per atom and volumes by 1.7% on average."}, "notes": ["A learned potential took the relaxation's first steps, and DFT finished it. No distortion of lower symmetry was looked for, except any that an order of spins or orbitals brings, so the crystal may be unstable against one.", "The values with spin–orbit coupling rest on a further run, with no atom moved. All the others leave it out.", "The hull is built from a list of measured and predicted phases of these elements, in the same method. Most of those were relaxed by a learned potential and then loosely by DFT, which in a few left the potential's cell as it was.", "The density takes Pm's mass number as 145.", "A label such as K1 counts that element's sites, in the structure's order.", "The formation energy is relative to bcc K, double hcp Pm, fcc Ac and trigonal Se.", "Our list of phases has no other structure of this formula, so none was compared.", "Pm is calculated as trivalent, with its 4f electrons held in the core, so their moment and levels are left out. Its PAW file is pslibrary's, regenerated with an added f projector that was set by agreement with VASP.", "Holding 4f in the core leaves false steps in formation energy from one lanthanide to the next. The energy above the hull mostly cancels these steps. A frozen 4f shell overstates the lanthanides' contraction. In our r²SCAN tests against measured cells, insulators' volumes were typically 2% too large with Pr or Nd and 1 to 2% too small with Dy to Tm, against 0.5% too large with Y, La or Lu.", "Promethium and actinium have no stable isotopes, so this crystal is radioactive.", "The gap in r²SCAN+rVV10 is usually too narrow, but the 4f levels that are left out, above all Pr's and Tb's, can really lie inside a wide gap, and make the real one narrower still.", "With spin–orbit coupling a gap in r²SCAN+rVV10 is usually too narrow, so it needn't be nearer the real one than the gap without.", "Its values with spin–orbit coupling are our DFT code's without it, plus the changes that VASP finds in r²SCAN, since our DFT code can't add it with our PAW files that hold 4f electrons in the core."], "structure": {"cell": {"a": 7.575, "b": 13.123, "c": 7.98, "beta": 108.49}, "sites": [["K", "2a", 0, 0, 0], ["K", "4g", 0, 0.3352, 0], ["Pm", "4h", 0, 0.1669, 0.5], ["Ac", "2d", 0, 0.5, 0.5], ["Se", "4i", 0.2257, 0, 0.7158], ["Se", "8j", 0.2452, 0.3268, 0.7158]], "relaxed_in": "r²SCAN+rVV10", "before_relaxation": {"source": "a calculated one from the Alexandria database", "space_group": "C2/m", "cell": {"a": 7.635, "b": 13.226, "c": 8.126, "beta": 108.28}, "sites": [["K", "2a", 0, 0, 0], ["K", "4g", 0, 0.3342, 0], ["Pm", "4h", 0, 0.1668, 0.5], ["Ac", "2d", 0, 0.5, 0.5], ["Se", "4i", 0.225, 0, 0.7123], ["Se", "8j", 0.2437, 0.3271, 0.712]]}}, "values": {"formation_energy_eV_per_atom": -2.054, "energy_above_hull_meV_per_atom": 7, "band_gap_eV": 2.39, "gap_is_direct": false, "least_direct_gap_eV": 2.69, "density_g_per_cm3": 4.89, "volume_Å3_per_atom": 31.35, "magnetic_order_without_4f_moments": "none", "formation_energy_with_spin_orbit_eV_per_atom": -2.045, "band_gap_with_spin_orbit_eV": 2.24, "least_direct_gap_with_spin_orbit_eV": 2.64, "dimensions_of_bonding": 3, "is_polar": false, "nearest_neighbours_Å": {"Pm–Se": 2.97, "Ac–Se": 3.09, "K–Se": 3.24}, "neighbours": {"K1": "6 Se (2 at 3.24 and 4 at 3.36 Å) [KSe₆ octahedron, angles 81 to 99°]", "K2": "6 Se (2 at 3.26, 2 at 3.34 and 2 at 3.36 Å) [KSe₆ octahedron, angles 81 to 99°]", "Pm": "6 Se at 2.97 Å [PmSe₆ octahedron, angles 85 to 93°]", "Ac": "6 Se at 3.09 Å [AcSe₆ octahedron, angles 85 to 95°]", "Se1": "2 Pm at 2.97 Å, 1 Ac at 3.09 Å and 3 K (1 at 3.24 and 2 at 3.34 Å)", "Se2": "2 Pm at 2.97 Å, 1 Ac at 3.09 Å and 3 K (1 at 3.26 and 2 at 3.36 Å)"}, "lowest_mixture_of_other_formulas": [{"formula": "KPmSe2", "space_group": "R-3m", "share_of_atoms": 0.667, "formation_energy_eV_per_atom": -2.043, "structure_is_by_analogy": true}, {"formula": "KAcSe2", "space_group": "R-3m", "share_of_atoms": 0.333, "formation_energy_eV_per_atom": -2.096, "structure_is_by_analogy": true}], "energy_above_that_mixture_meV_per_atom": 7}, "notes_on_the_results": {"notes": ["Through its 6 Se, Pm shares edges with 3 Pm and 3 Ac. Through its 6 Se, Ac shares edges with 6 Pm. That count leaves out K.", "No moments survive from a start with parallel spins.", "The band gap is indirect, from Γ to the zone-boundary point k = (0, 1, 0). The least direct gap lies at a point near k = (0.03, 0.92, −0.04). Here k is in the reciprocal axes of the conventional cell.", "In VASP's r²SCAN, the gap with spin–orbit coupling is 2.29 eV, against 2.45 eV without it. Its band edges weren't searched for again with spin–orbit coupling, so its gap with that may be too wide."]}, "run_times": {"relaxation_and_ground_state": ["The learned potential PET-OMat, first guess at the structure, which DFT may not use (12 atoms): 8 s on 4 vCPUs (AMD EPYC).", "Our DFT code, r²SCAN+rVV10 single point (12 atoms, 3×3×3 k-mesh, spin-polarised): 71 s on 4 vCPUs (Intel Xeon).", "Our DFT code, r²SCAN+rVV10 single point (12 atoms, 108 k-points): 20 s on 16 vCPUs (Intel Xeon).", "Our DFT code, r²SCAN+rVV10 relaxation (12 atoms, 3×3×3 k-mesh, 6 steps): 35 s on 16 vCPUs (AMD EPYC).", "Our DFT code, r²SCAN+rVV10 single point with band energies, 2 runs (12 atoms, 3×3×3 k-mesh): 21 s (bands at 69 k-points) and 23 s (bands at 47 k-points) on 16 vCPUs (Intel Xeon).", "Our DFT code, r²SCAN+rVV10 single point with band energies (12 atoms, 3×3×3 k-mesh, bands at 23 k-points): 51 s on 4 vCPUs (Intel Xeon)."]}}